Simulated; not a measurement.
{"material": "amorphous Sn₀.₉Zr₀.₁O₂ on AlGaAs₂", "family": "amorphous insulators on silicon, germanium and other cubic channels", "design": {"channel": "AlGaAs2", "host": "Sn", "guest": "Zr", "share": 0.1, "nitrogen": 0}, "what": "one cell of amorphous Sn₀.₉Zr₀.₁O₂", "formula": "Sn33Zr4O74", "method": "Quenched from the melt with the learned potential PET-MAD, which also gave the vibrations, and relaxed with its cell in r²SCAN (our DFT code). The gap with vibrations is from one snapshot, so its difference from the gap at rest is noisy. A gap is at Γ. It passes over one filled level for every 20 anions, and up to as many empty ones that are spread over fewer than ten atoms. The optical permittivity is from r²SCAN in VASP.", "check_against_measurements": {"summary": "This method failed its check, against internal photoemission from one group on 12 channels and photoemission from seven groups on silicon. Between channels, a change in the insulator's conduction edge over the channel's valence edge was 0.68 eV off (root mean square), where 0.5 was allowed and predicting no change gives 0.70. A change of insulator was 0.69 eV off for electrons, against 0.64, and 0.87 for holes, against 0.92. Without silica, both were about twice as far off as predicting no change. Against internal photoemission, the conduction edges of insulators other than silica lay 0.5 eV too low on silicon, on average, and 0.5 eV too high on germanium. Barriers for holes were 0.7 eV too high on average, and Al₂O₃'s and HfO₂'s on silicon 0.9 to 2.3 eV too high. Nine of the alloy channels weren't compared, SiGe among them. The channel's gap, which the barrier for electrons subtracts, is unchecked, as are the density, the permittivity and the bonds.", "properties": {}}, "caveats": ["By our own rule, a cell is partly crystallised if its cations' strongest Bragg peak is over half a perfect crystal's. Glassy ones have 0.15 to 0.4 of it, and some lie between.", "The hybrid's gaps of these glasses can miss those of real films by about 2 eV either way. Silica's is 9.9 eV against a measured 8.9 (Afanas'ev and Stesmans, 2000)."], "quench_ps": 14.7, "partly_crystallised": false, "density_g_cm3": 5.837, "optical_permittivity_zz": 3.97, "gap_ev": {"r2scan": 1.87, "hse06": 2.891, "dielectric_dependent_pbe0": 3.645, "dielectric_dependent_pbe0_with_vibrations": 3.507}, "cations": {"Sn": {"anions_around": 5.606, "median_bond_angstrom": 2.052}, "Zr": {"anions_around": 6.5, "median_bond_angstrom": 2.127}}, "largest_force_left_ev_angstrom": 0.041, "structure_from_learned_potential": {"lattice_angstrom": [[11.605, 0.0, 0.0], [0.0, 11.605, 0.0], [0.0, 0.0, 11.605]], "sites_fractional": [["Sn", 0.2537, 0.7785, 0.3496], ["O", 0.2155, 0.6613, 0.6893], ["Zr", 0.025, 0.3522, 0.788], ["O", 0.7889, 0.2473, 0.4159], ["O", 0.8813, 0.2275, 0.7389], ["Sn", 0.3869, 0.3844, 0.7042], ["Sn", 0.3403, 0.0504, 0.1018], ["O", 0.4878, 0.6721, 0.2052], ["O", 0.5953, 0.2395, 0.1802], ["O", 0.0631, 0.8205, 0.5436], ["O", 0.789, 0.3838, 0.12], ["Sn", 0.1224, 0.1434, 0.9332], ["Zr", 0.9231, 0.2581, 0.0981], ["O", 0.857, 0.4586, 0.3212], ["O", 0.4602, 0.1214, 0.9927], ["O", 0.2119, 0.2539, 0.054], ["O", 0.4902, 0.6178, 0.4602], ["O", 0.1028, 0.8479, 0.3012], ["O", 0.1631, 0.4171, 0.8563], ["Sn", 0.4927, 0.5288, 0.1022], ["O", 0.927, 0.9652, 0.2796], ["O", 0.4582, 0.6162, 0.6788], ["Sn", 0.4051, 0.1213, 0.8258], ["Sn", 0.6104, 0.6278, 0.3221], ["O", 0.4079, 0.2183, 0.6491], ["O", 0.0118, 0.4257, 0.1125], ["O", 0.9901, 0.7106, 0.8171], ["O", 0.1295, 0.845, 0.0294], ["O", 0.5891, 0.4724, 0.2402], ["O", 0.566, 0.2847, 0.39], ["Sn", 0.7404, 0.7408, 0.0388], ["Sn", 0.1607, 0.4229, 0.471], ["O", 0.3344, 0.8171, 0.5165], ["O", 0.9047, 0.8312, 0.0649], ["O", 0.9967, 0.2634, 0.9358], ["Sn", 0.6019, 0.5734, 0.5901], ["Sn", 0.8752, 0.5326, 0.162], ["O", 0.7351, 0.9892, 0.7869], ["Sn", 0.0558, 0.6881, 0.6495], ["O", 0.7458, 0.7596, 0.8559], ["O", 0.1759, 0.4178, 0.2947], ["O", 0.4032, 0.6489, 0.9905], ["Sn", 0.6632, 0.895, 0.471], ["Sn", 0.8309, 0.6175, 0.7948], ["O", 0.8776, 0.6992, 0.3851], ["O", 0.5106, 0.7971, 0.8222], ["Sn", 0.335, 0.645, 0.5648], ["Sn", 0.5889, 0.2373, 0.0095], ["Sn", 0.9627, 0.8403, 0.4089], ["Zr", 0.715, 0.3359, 0.2777], ["O", 0.6327, 0.8603, 0.0787], ["Sn", 0.04, 0.9454, 0.1471], ["O", 0.3282, 0.2724, 0.8358], ["O", 0.6164, 0.8042, 0.3352], ["Sn", 0.1214, 0.1584, 0.5766], ["Sn", 0.5487, 0.2345, 0.5517], ["Sn", 0.8586, 0.2639, 0.5718], ["O", 0.0113, 0.6423, 0.1713], ["Sn", 0.1896, 0.2329, 0.2481], ["O", 0.9148, 0.4731, 0.8053], ["O", 0.7003, 0.5553, 0.451], ["O", 0.5399, 0.4021, 0.6155], ["O", 0.9999, 0.0733, 0.0364], ["O", 0.1163, 0.1694, 0.7572], ["O", 0.2388, 0.6257, 0.425], ["O", 0.6651, 0.5692, 0.7521], ["O", 0.1587, 0.6186, 0.9963], ["O", 0.8852, 0.6526, 0.6293], ["O", 0.2158, 0.0274, 0.5377], ["O", 0.8075, 0.1827, 0.2128], ["O", 0.1901, 0.2506, 0.4335], ["O", 0.7441, 0.647, 0.192], ["O", 0.6717, 0.7601, 0.5947], ["Sn", 0.2738, 0.7447, 0.0439], ["O", 0.3753, 0.8823, 0.3012], ["O", 0.3559, 0.1873, 0.23], ["Zr", 0.5111, 0.6316, 0.852], ["O", 0.3766, 0.8785, 0.0669], ["O", 0.2647, 0.0505, 0.9357], ["O", 0.6976, 0.1869, 0.6202], ["O", 0.0478, 0.5455, 0.5152], ["O", 0.8297, 0.9416, 0.4746], ["O", 0.296, 0.457, 0.5754], ["O", 0.9607, 0.1357, 0.5049], ["O", 0.0234, 0.2175, 0.2335], ["O", 0.186, 0.0472, 0.1833], ["O", 0.3928, 0.4861, 0.8401], ["O", 0.8604, 0.6137, 0.9906], ["O", 0.2473, 0.6803, 0.2017], ["Sn", 0.8358, 0.0894, 0.3578], ["Sn", 0.2965, 0.3866, 0.9615], ["O", 0.6175, 0.5988, 0.9934], ["O", 0.4541, 0.1012, 0.4638], ["O", 0.5684, 0.2066, 0.827], ["O", 0.6613, 0.0441, 0.3677], ["Sn", 0.3777, 0.978, 0.5651], ["O", 0.7524, 0.2055, 0.9638], ["Sn", 0.5074, 0.849, 0.1924], ["Sn", 0.011, 0.7135, 0.9923], ["Sn", 0.5142, 0.1403, 0.3034], ["Sn", 0.7345, 0.1559, 0.7957], ["O", 0.4864, 0.3771, 0.0128], ["O", 0.0627, 0.3265, 0.6022], ["O", 0.3821, 0.9859, 0.7344], ["O", 0.8278, 0.4269, 0.5807], ["Sn", 0.1497, 0.5324, 0.1629], ["O", 0.5596, 0.9508, 0.5977], ["O", 0.4985, 0.0219, 0.1844], ["Sn", 0.6426, 0.8581, 0.7397], ["Sn", 0.8763, 0.5522, 0.4737], ["O", 0.3112, 0.4728, 0.11]]}, "structure_after_r2scan": {"lattice_angstrom": [[11.544, -0.21, -0.043], [-0.21, 11.662, 0.03], [-0.043, 0.03, 11.555]], "sites_fractional": [["Sn", 0.2509, 0.7749, 0.3475], ["O", 0.2165, 0.6631, 0.6881], ["Zr", 0.0251, 0.3553, 0.7865], ["O", 0.7945, 0.2458, 0.4135], ["O", 0.881, 0.2291, 0.7389], ["Sn", 0.3834, 0.383, 0.7037], ["Sn", 0.3408, 0.0475, 0.103], ["O", 0.4897, 0.6717, 0.2048], ["O", 0.5946, 0.2401, 0.1815], ["O", 0.0625, 0.8225, 0.5459], ["O", 0.7841, 0.3817, 0.1179], ["Sn", 0.1207, 0.1446, 0.9318], ["Zr", 0.9199, 0.2581, 0.0954], ["O", 0.8554, 0.4601, 0.3203], ["O", 0.4613, 0.1219, 0.9941], ["O", 0.2122, 0.2541, 0.0548], ["O", 0.4905, 0.6208, 0.4596], ["O", 0.1016, 0.8441, 0.3006], ["O", 0.1683, 0.4154, 0.8552], ["Sn", 0.4922, 0.5289, 0.1051], ["O", 0.9314, 0.9679, 0.2805], ["O", 0.4599, 0.6222, 0.6789], ["Sn", 0.4017, 0.121, 0.8281], ["Sn", 0.6128, 0.6293, 0.3225], ["O", 0.4008, 0.2193, 0.6469], ["O", 0.0071, 0.4247, 0.1105], ["O", 0.9915, 0.7157, 0.8175], ["O", 0.1326, 0.8433, 0.0306], ["O", 0.5886, 0.4732, 0.2429], ["O", 0.5688, 0.2836, 0.3919], ["Sn", 0.7403, 0.7405, 0.0388], ["Sn", 0.159, 0.4259, 0.4677], ["O", 0.3292, 0.8171, 0.5159], ["O", 0.9067, 0.829, 0.0653], ["O", 0.9972, 0.2626, 0.9346], ["Sn", 0.6016, 0.577, 0.5912], ["Sn", 0.8717, 0.5319, 0.1593], ["O", 0.7335, 0.9936, 0.7898], ["Sn", 0.0565, 0.6898, 0.651], ["O", 0.7459, 0.7593, 0.8557], ["O", 0.1722, 0.4178, 0.2922], ["O", 0.4029, 0.6487, 0.9896], ["Sn", 0.6614, 0.8958, 0.4727], ["Sn", 0.831, 0.6174, 0.7965], ["O", 0.881, 0.6978, 0.3845], ["O", 0.5106, 0.7988, 0.8268], ["Sn", 0.3361, 0.6461, 0.5639], ["Sn", 0.5902, 0.2422, 0.0106], ["Sn", 0.9623, 0.8427, 0.41], ["Zr", 0.715, 0.3359, 0.2804], ["O", 0.6366, 0.8594, 0.0795], ["Sn", 0.0394, 0.9432, 0.1448], ["O", 0.3296, 0.2705, 0.838], ["O", 0.6209, 0.8048, 0.3343], ["Sn", 0.1228, 0.1601, 0.5757], ["Sn", 0.5459, 0.2384, 0.5546], ["Sn", 0.862, 0.2637, 0.5704], ["O", 0.0124, 0.6394, 0.1686], ["Sn", 0.1916, 0.2314, 0.2468], ["O", 0.9201, 0.4774, 0.8056], ["O", 0.7002, 0.5576, 0.4534], ["O", 0.536, 0.4052, 0.6145], ["O", 0.999, 0.069, 0.0331], ["O", 0.1161, 0.1716, 0.7554], ["O", 0.2398, 0.6207, 0.4227], ["O", 0.6652, 0.5664, 0.7537], ["O", 0.1567, 0.6173, 0.9924], ["O", 0.8852, 0.6501, 0.6299], ["O", 0.214, 0.0293, 0.5403], ["O", 0.8055, 0.1813, 0.2115], ["O", 0.1921, 0.2537, 0.433], ["O", 0.7461, 0.6476, 0.1922], ["O", 0.6739, 0.762, 0.5973], ["Sn", 0.2753, 0.7435, 0.0402], ["O", 0.3783, 0.877, 0.3008], ["O", 0.3572, 0.1842, 0.2319], ["Zr", 0.5119, 0.6332, 0.8535], ["O", 0.3784, 0.8792, 0.0647], ["O", 0.2611, 0.052, 0.9366], ["O", 0.6944, 0.1891, 0.6208], ["O", 0.0474, 0.5443, 0.516], ["O", 0.8303, 0.9403, 0.4735], ["O", 0.2927, 0.4583, 0.5777], ["O", 0.9604, 0.1336, 0.5059], ["O", 0.0242, 0.2149, 0.2304], ["O", 0.1863, 0.0444, 0.1843], ["O", 0.3975, 0.4842, 0.8392], ["O", 0.8581, 0.6131, 0.9885], ["O", 0.2474, 0.6789, 0.1989], ["Sn", 0.8388, 0.0893, 0.3558], ["Sn", 0.3005, 0.3846, 0.9623], ["O", 0.6174, 0.5991, 0.9958], ["O", 0.4545, 0.0999, 0.4668], ["O", 0.5677, 0.2104, 0.8262], ["O", 0.6619, 0.0433, 0.3692], ["Sn", 0.3742, 0.977, 0.5668], ["O", 0.7523, 0.208, 0.9644], ["Sn", 0.5099, 0.8491, 0.1918], ["Sn", 0.012, 0.7133, 0.9928], ["Sn", 0.5153, 0.1375, 0.3061], ["Sn", 0.7319, 0.1593, 0.796], ["O", 0.4861, 0.3768, 0.0165], ["O", 0.06, 0.3264, 0.5989], ["O", 0.3823, 0.9857, 0.7366], ["O", 0.8248, 0.4232, 0.5779], ["Sn", 0.1484, 0.5303, 0.1587], ["O", 0.5565, 0.9455, 0.5984], ["O", 0.5, 0.0211, 0.1856], ["Sn", 0.6428, 0.8591, 0.7411], ["Sn", 0.8762, 0.5519, 0.4745], ["O", 0.3113, 0.4723, 0.1105]]}, "run_times": ["r²SCAN and HSE06 on the channel's crystal in our DFT code (8 atoms): 41 s on 16 vCPUs (AMD EPYC).", "melt, quench and vibrations of the glass with PET-MAD, 6 runs (111 atoms): 1,731 to 2,697 s each on 4 vCPUs (AMD EPYC).", "r²SCAN relaxation of the glass in our DFT code, 6 runs (111 atoms): 116 to 517 s each on 16 vCPUs (AMD EPYC, Intel Xeon).", "levels of the glass in our DFT code, once with HSE06 and twice with dielectric-dependent PBE0, 6 runs (111 atoms): 345 to 764 s each on 16 vCPUs (AMD EPYC, Intel Xeon).", "melt and quench of the insulator on the channel with PET-MAD, 10 runs (238 atoms): 561 to 1,138 s each on 16 vCPUs (AMD EPYC, Intel Xeon).", "r²SCAN relaxation of the stack in our DFT code, 10 runs (238 atoms): 282 to 430 s each on 16 vCPUs (AMD EPYC, Intel Xeon)."]}